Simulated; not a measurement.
{"formula": "ThOS", "space_group": "P4/nmm", "property": "an insulator's quasiparticle gap, as photoemission measures it", "method": {"name": "G₀W₀, starting from the crystal as relaxed in r²SCAN", "program": "dft", "settings": {"start": "HSE06"}, "as_run": ["G₀W₀ from HSE06, by the DFT code, on the structure that r²SCAN relaxed in the DFT code, with the screening's full dependence on frequency and without spin–orbit coupling or phonons."], "by_quantity": ["band gap, least direct gap: G₀W₀ from HSE06"], "in_general": "One step of many-body perturbation theory corrects a starting functional's band edges for screened exchange and correlation. Excitons, phonons and spin–orbit coupling, which usually lower absorption edges, are left out. Started from r²SCAN it averaged 0.1 eV above 24 simple solids' measured gaps, and started from HSE06 0.3, scattering by 0.2. From r²SCAN, shallow filled d levels left gaps too narrow, by 1.4 eV in CuCl and 0.5 in ZnO, probably partly because our basis is incomplete. The DFT code calculates the quasiparticle levels. Our own scripts extrapolate them in plane waves and k-points, interpolate the corrections onto the crystal's denser bands, and for heavy atoms may estimate spin–orbit coupling from its effect in r²SCAN."}, "notes": ["G₀W₀ from HSE06, by the DFT code, on the structure that r²SCAN relaxed in the DFT code, with the screening's full dependence on frequency and without spin–orbit coupling or phonons."], "structure": {"origin_choice": 2, "cell": {"a": 3.977, "c": 6.772}, "sites": [["Th", "2c", 0.25, 0.25, 0.1995], ["O", "2a", 0.75, 0.25, 0], ["S", "2c", 0.25, 0.25, 0.6393]], "relaxed_in": "r²SCAN", "starting_structure": "a measured one from the Crystallography Open Database"}, "values": {"band_gap_by_G₀W₀_from_HSE06_in_eV": 2.73, "least_direct_gap_by_G₀W₀_from_HSE06_in_eV": 2.73, "excess_of_the_least_direct_gap_over_the_band_gap_by_G₀W₀_from_HSE06_in_eV": 0}, "notes_on_the_results": {"notes": ["Band gap by G₀W₀: 2.73 eV, direct, at Γ.", "In HSE06, G₀W₀'s two edge states lie 2.05 eV apart. With bare exact exchange in place of HSE06's exchange and correlation they would lie 8.6 eV apart, so screening takes back 5.9 eV. The quasiparticles' weights Z are 0.80 at the top and 0.83 at the bottom.", "Convergence: 75 k-points, with the screening and the empty bands cut off at 100 eV, give an unconverged 2.43 eV. Extrapolating the mesh, from 18 and 75 points, changes that by 0.00 eV. Extrapolating the basis, by runs with harder PAW files and cutoffs of up to 400 eV on a coarser mesh, from r²SCAN, and by a remainder that is fitted to higher cutoffs in small cells, changes it by +0.30 eV. The numerical error is about ±0.06 eV, mostly from the basis.", "Spin–orbit coupling narrows r²SCAN's gap by 0.12 eV."], "on_the_method": {"caveats": ["The numerical error is about ±0.06 eV, mostly from the basis."], "uncertainty_of_the_calculation": {"band gap": "0.06 eV"}}}, "run_times": {"this_calculation": ["G₀W₀@HSE06 quasiparticle energies with their ground state, 2 runs (6 atoms, 267 bands, 100 eV screening cutoff): 43 s (75 k-points) and 50 s (18 k-points) on 4 vCPUs.", "G₀W₀@r²SCAN quasiparticle energies with their ground state, 4 runs (6 atoms, 4 k-points): from 7 s (267 bands, 100 eV screening cutoff) to 2.3 min (1,970 bands, 400 eV screening cutoff) on 4 vCPUs, summing to 3.1 min.", "r²SCAN single point with band energies (6 atoms, 96 k-points, bands at 15 k-points): 3 s on 4 vCPUs (AMD EPYC).", "r²SCAN+SOC single point with band energies (6 atoms, 96 k-points, with a search for the band edges over many further k-points): 4 s on 16 vCPUs (AMD EPYC).", "Together these used 20 vCPU-minutes."]}}